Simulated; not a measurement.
{"formula": "MgInGe", "space_group": "P-62m", "property": "optical response and colour of a metal", "method": {"name": "r²SCAN", "program": "dft", "known_error": "In our tests on 21 metals, its reflectance near 633 nm missed the measured one by 4 percentage points in the median, but by 19 to 28 in copper, TiN and AuAl₂, and in an earlier test by 38 in VN."}, "notes": ["The spectrum is that of independent particles, without local fields or spin–orbit coupling. The free electrons' damping isn't calculated, but taken as 0.1 eV. The transitions between bands are smeared by 0.1 eV, and their lifetimes, which would smooth peaks and dips, are left out.", "A reflectance is a flat surface's at normal incidence, and the colour is that of its mirror reflection in daylight. They and ε are means over polarisations. The film is free-standing and has that mean ε, and the sunlight is AM1.5G. The sphere is far smaller than the wavelength, and a value for a range is a mean over photon energy.", "The lowest plasmon is taken as the first energy at which ε₁ rises through zero with an ε₂ under 2, or under 5 if that zero is sharp. The strongest peak of energy loss can lie far higher. Over 8 eV ε₁ often grazes zero, so the plasmon can be many eV wide, and another zero could have counted. Its energy hasn't been tested against measurement."], "structure": {"cell": {"a": 7.277, "c": 4.248}, "sites": [["Mg", "3f", 0.2585, 0, 0], ["In", "3g", 0.5877, 0, 0.5], ["Ge", "1b", 0, 0, 0.5], ["Ge", "2c", "1/3", "2/3", 0]], "relaxed_in": "r²SCAN", "starting_structure": "a calculated one from the Alexandria database"}, "values": {"unscreened_plasma_energy_of_free_electrons_eV": 5.15, "least_unscreened_plasma_energy_over_polarisations_eV": 4.33, "polarisation_of_plasmon_and_onset": "along c", "lowest_plasmon_eV": 13.08, "interband_onset_eV": null, "reflectance_percent": {"450 nm": 73, "550 nm": 72, "633 nm": 71, "650 nm": 72}, "permittivity_at_633_nm": {"ε1": -15, "ε2": 47}, "interband_ε2": {"0.5 eV": 59, "0.75 eV": 48, "1 eV": 36, "1.25 eV": 36, "1.5 eV": 46, "2 eV": 44, "3 eV": 19, "5 eV": 3.6}, "plasmonic_quality_−ε1/ε2_at_633_nm": 0.32, "colour_CIELAB": {"L*": 88, "a*": -1, "b*": -1, "C*": 1}, "sunlight_absorbed_by_an_opaque_piece_percent": 30, "daylight_through_a_10_nm_film_percent": 9, "width_of_hyperbolic_range_eV": 0.0, "absorption_of_a_small_sphere_in_water_um2_per_um3": {"400 to 700 nm": 7.7, "700 to 1350 nm": 2.7}, "mean_interband_ε2_from_800_to_2500_nm": 43}, "ground_state": {"method": "r²SCAN", "program": "dft", "energy_above_hull_meV_per_atom": 109, "magnetic_order": "none"}, "notes_on_the_results": {"notes": ["The free electrons' plasma energy is 5.15 eV (4.3 across c and 6.5 along c). The plasmon is given for light polarised along c, where the crystal conducts best. That polarisation's ε₁ first rises through zero at 1.51 eV, but with an ε₂ of 34 that is too damped to count as a plasmon. The lowest zero that is sharp, or has little loss, is the plasmon at 13.08 eV.", "Up to 8 eV, the mean ε₂ of the transitions between bands has a local peak of 59 at 1.7 eV. For light polarised along c, the ε₂ of the transitions between bands is already over 1 at 0.3 eV, the lowest energy that is looked at, so no onset is given. A clear window, in which it stays under 1 just above the plasmon, is looked for only where the plasmon lies under 5 eV.", "At 633 nm, depending on the polarisation, it reflects 73% across c and 68% along c, a contrast of 5 points.", "The absorption of a small sphere of it in water has no strong, clear peak between 0.5 and 5 eV, but rises to 68 μm² per μm³ by 5 eV. The sphere's plasmon needs ε₁ near −3.5 and a small ε₂.", "From 0.73 eV to 1.51 eV, ε₁ is negative for one polarisation and positive for another, and that is the widest of several such stretches. But to count as hyperbolic it has to be larger in size than ε₂ in both, and no such range is 0.05 eV wide. Within that stretch it comes nearest at 1.21 eV, where ε is 23 + 39i across c and −19 + 31i along c."]}, "run_times": {"this_property": ["r²SCAN single point with independent-particle optics (9 atoms, 360 k-points, 113 bands, k·p interpolation between the k-points): 93 s on 4 vCPUs (Intel Xeon)."]}}